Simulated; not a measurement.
{"formula": "HgScBr3", "space_group": "R-3", "property": "band gap", "method": {"name": "HSE06, without phonons or spin–orbit coupling, but for the values that name the coupling", "program": "dft", "known_error": "In our tests on 150 semiconductors to which it gave 1 to 4 eV, HSE06 missed the measured gap by 0.3 eV on average, and was up to about 1 eV too narrow in ionic ones."}, "notes": ["The change that spin–orbit coupling makes to the gap is from HSE06 made self-consistent with it.", "Coordinates of k are in the reciprocal axes of the conventional cell."], "caution": "The crystal's structure or ground state is in some doubt; see the notes after the results.", "structure": {"cell": {"a": 6.61, "c": 27.332}, "sites": [["Hg", "6c", 0, 0, 0.1637], ["Sc", "6c", 0, 0, 0.3332], ["Br", "18f", 0.0007, 0.3503, 0.0562]], "relaxed_in": "r²SCAN+rVV10", "starting_structure": "a calculated one from the Alexandria database"}, "values": {"band_gap_eV": 1.89, "gap_type": "indirect", "valence_top_at": "Γ", "conduction_bottom_at": "zone-boundary point k = (0.5, 0, 0.5)", "least_direct_gap_eV": 2.34, "least_direct_gap_at": "Γ", "band_gap_with_spin_orbit_eV": 1.91, "least_direct_gap_with_spin_orbit_eV": 2.35}, "ground_state": {"method": "r²SCAN+rVV10", "program": "dft", "energy_above_hull_meV_per_atom": 94, "band_gap_eV": 1.42, "band_gap_with_spin_orbit_eV": 1.43, "magnetic_order": "none"}, "notes_on_the_results": {"notes": ["The remaining notes are on the crystal's structure and ground state.", "The crystal's strongest bonds, judged by their lengths, formed layers before its relaxation, and now form a three-dimensional network."]}, "run_times": {"this_property": ["HSE06 single point with band energies, 2 runs (10 atoms): 10 s (16 k-points, bands at 1 k-point) and 40 s (49 k-points, bands at 4 k-points) on 16 vCPUs (Intel Xeon).", "HSE06+SOC single point with band energies (10 atoms, 16 k-points, bands at 1 k-point): 38 s on 16 vCPUs (AMD EPYC).", "Together these used 23 vCPU-minutes."]}}